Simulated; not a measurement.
{"material": "amorphous Tm₀.₆Al₀.₄O₀.₉₁N₀.₃₉ on InGaAs₂", "family": "amorphous insulators on silicon, germanium and other cubic channels", "design": {"channel": "InGaAs2", "host": "Tm", "guest": "Al", "share": 0.4, "nitrogen": 0.3}, "what": "one periodic stack of amorphous Tm₀.₆Al₀.₄O₀.₉₁N₀.₃₉ and InGaAs₂(001), with two interfaces", "formula": "Al27Ga24In24Tm40As40N29O69", "method": "A stack is periodic, with two abrupt interfaces on InGaAs₂(001), and has no native oxide, interlayer, hydrogen or fixed charge. Both of the channel's faces end in Ga and In. The insulator has just enough extra anions to take the electrons of the faces' cut bonds. The channel is an unstrained, ordered cell of eight atoms, and not a random alloy. The insulator was melted and quenched between the faces by the learned potential PET-MAD, with every mass set to 25 u, under restraints that keep the channel whole, its back bonds free of anions, the anions apart and the film unpolarised. Then r²SCAN relaxed it for up to about eight steps at one k-point, with the channel's inner planes held, and lined up the two sides by the potentials at their atoms. The insulator's edges are medians over 6 cells of the glass alone, which PET-MAD quenched and r²SCAN relaxed. They are from PBE0 with 1/ε∞ of exact exchange, in one snapshot of PET-MAD's zero-point and 300 K vibrations. The channel's edges are HSE06's at r²SCAN's lattice, with the valence edge raised as spin–orbit coupling raises r²SCAN's. The code is our DFT code, but for the channel's lattice and spin–orbit shift and the glass's ε∞, which are VASP's.", "check_against_measurements": {"summary": "This method failed its check, against internal photoemission from one group on 12 channels and photoemission from seven groups on silicon. Between channels, a change in the insulator's conduction edge over the channel's valence edge was 0.68 eV off (root mean square), where 0.5 was allowed and predicting no change gives 0.70. A change of insulator was 0.69 eV off for electrons, against 0.64, and 0.87 for holes, against 0.92. Without silica, both were about twice as far off as predicting no change. Against internal photoemission, the conduction edges of insulators other than silica lay 0.5 eV too low on silicon, on average, and 0.5 eV too high on germanium. Barriers for holes were 0.7 eV too high on average, and Al₂O₃'s and HfO₂'s on silicon 0.9 to 2.3 eV too high. Nine of the alloy channels weren't compared, SiGe among them. The channel's gap, which the barrier for electrons subtracts, is unchecked, as are the density, the permittivity and the bonds.", "properties": {}}, "known_limit": "Where our DFT code holds a lanthanide's 4f shell in the core, it uses pslibrary's PAW files with an added f projector. That projector was set by agreement with VASP, so a repeat in VASP isn't wholly independent.", "caveats": ["The potential feels no long-range field, and it sets where the ions near the interface end up, and so the interface's dipole. Melting eight pairs again in r²SCAN moved their mean barriers by up to 0.7 eV, and the standard errors leave that out.", "A stack has a gap if r²SCAN gives it over 0.3 eV at its one k-point. The others are averaged in, and the mean is unsound if they are the majority.", "The learned potential treated Tm as Lu. DFT has Tm with its 4f shell in the core, so the edges leave out any 4f levels.", "By our own rule, a cell is partly crystallised if its cations' strongest Bragg peak is over half a perfect crystal's. Glassy ones have 0.15 to 0.4 of it, and some lie between.", "The hybrid's gaps of these glasses can miss those of real films by about 2 eV either way. Silica's is 9.9 eV against a measured 8.9 (Afanas'ev and Stesmans, 2000)."], "this_stack": {"electron_barrier_ev": 1.952, "hole_barrier_ev": 1.707, "r2scan_gap_at_one_k_point_ev": 1.466}, "mean_of_all_stacks": {"electron_barrier_ev": 2.211, "hole_barrier_ev": 1.447, "percent_with_a_gap": 80.0}, "partly_crystallised": false, "strongest_bragg_peak_of_the_cations": 0.196, "mean_atom_of_the_channel_faces": {"bonds_to_insulator_anions": 1.938, "bonds_to_insulator_cations": 0.375, "bonds_along_the_face": 0.0, "share_with_under_four_bonds": 0.188}, "largest_force_left_ev_angstrom": 0.076, "quench_ps": 13.8, "structure_from_learned_potential": {"lattice_angstrom": [[11.782, 0.0, 0.0], [0.0, 11.782, 0.0], [0.0, 0.0, 32.498]], "sites_fractional": [["Ga", 0.027, 0.9917, 0.4494], ["In", 0.2336, 0.2351, 0.4491], ["Ga", 0.0329, 0.5277, 0.4344], ["In", 0.2417, 0.7202, 0.4627], ["Ga", 0.5357, 0.0217, 0.4548], ["In", 0.7304, 0.2496, 0.455], ["Ga", 0.5296, 0.5301, 0.4641], ["In", 0.7767, 0.7503, 0.4591], ["As", 0.116, 0.3668, 0.4012], ["As", 0.3993, 0.132, 0.4095], ["As", 0.1344, 0.8596, 0.4065], ["As", 0.3955, 0.6282, 0.4155], ["As", 0.6067, 0.3834, 0.4112], ["As", 0.89, 0.1323, 0.4115], ["As", 0.6289, 0.8727, 0.4127], ["As", 0.8872, 0.6347, 0.4026], ["Ga", 0.9928, 0.2467, 0.3602], ["In", 0.259, 0.003, 0.364], ["Ga", 0.0078, 0.7577, 0.3598], ["In", 0.2602, 0.5061, 0.3637], ["Ga", 0.5026, 0.2547, 0.3622], ["In", 0.7544, 0.0041, 0.3649], ["Ga", 0.5042, 0.7562, 0.3654], ["In", 0.7475, 0.4972, 0.363], ["As", 0.1151, 0.125, 0.3172], ["As", 0.385, 0.375, 0.3172], ["As", 0.1151, 0.625, 0.3172], ["As", 0.385, 0.875, 0.3172], ["As", 0.6151, 0.125, 0.3172], ["As", 0.885, 0.375, 0.3172], ["As", 0.6151, 0.625, 0.3172], ["As", 0.885, 0.875, 0.3172], ["Ga", 0.0, 0.0, 0.2719], ["In", 0.25, 0.25, 0.2719], ["Ga", 0.0, 0.5, 0.2719], ["In", 0.25, 0.75, 0.2719], ["Ga", 0.5, 0.0, 0.2719], ["In", 0.75, 0.25, 0.2719], ["Ga", 0.5, 0.5, 0.2719], ["In", 0.75, 0.75, 0.2719], ["As", 0.1151, 0.375, 0.2266], ["As", 0.385, 0.125, 0.2266], ["As", 0.1151, 0.875, 0.2266], ["As", 0.385, 0.625, 0.2266], ["As", 0.6151, 0.375, 0.2266], ["As", 0.885, 0.125, 0.2266], ["As", 0.6151, 0.875, 0.2266], ["As", 0.885, 0.625, 0.2266], ["Ga", 0.0, 0.25, 0.1813], ["In", 0.25, 0.0, 0.1813], ["Ga", 0.0, 0.75, 0.1813], ["In", 0.25, 0.5, 0.1813], ["Ga", 0.5, 0.25, 0.1813], ["In", 0.75, 0.0, 0.1813], ["Ga", 0.5, 0.75, 0.1813], ["In", 0.75, 0.5, 0.1813], ["As", 0.1151, 0.125, 0.136], ["As", 0.385, 0.375, 0.136], ["As", 0.1151, 0.625, 0.136], ["As", 0.385, 0.875, 0.136], ["As", 0.6151, 0.125, 0.136], ["As", 0.885, 0.375, 0.136], ["As", 0.6151, 0.625, 0.136], ["As", 0.885, 0.875, 0.136], ["Ga", 0.9977, 0.0051, 0.0914], ["In", 0.2499, 0.2475, 0.0879], ["Ga", 0.0019, 0.4978, 0.0914], ["In", 0.2577, 0.7426, 0.0924], ["Ga", 0.49, 0.009, 0.0909], ["In", 0.7561, 0.2417, 0.0895], ["Ga", 0.4999, 0.5031, 0.0893], ["In", 0.7482, 0.7531, 0.0899], ["As", 0.1201, 0.3897, 0.0404], ["As", 0.3897, 0.1349, 0.0411], ["As", 0.1194, 0.8768, 0.0542], ["As", 0.3862, 0.6271, 0.041], ["As", 0.6287, 0.3792, 0.0457], ["As", 0.8811, 0.1215, 0.0327], ["As", 0.6184, 0.8958, 0.0471], ["As", 0.8798, 0.6137, 0.0471], ["Ga", 0.9729, 0.2944, 0.9999], ["In", 0.2754, 0.9681, 0.0075], ["Ga", 0.9997, 0.7514, 0.0138], ["In", 0.225, 0.545, 0.9908], ["Ga", 0.5366, 0.2979, 0.986], ["In", 0.6679, 0.0616, 0.9927], ["Ga", 0.5008, 0.7733, 0.0032], ["In", 0.7758, 0.4742, 0.9942], ["O", 0.6085, 0.44, 0.598], ["O", 0.2045, 0.2334, 0.8255], ["O", 0.2381, 0.2959, 0.7044], ["Tm", 0.267, 0.9894, 0.5181], ["O", 0.5284, 0.8623, 0.6074], ["Al", 0.2403, 0.7007, 0.7062], ["O", 0.1346, 0.1306, 0.7615], ["Tm", 0.7633, 0.6732, 0.7611], ["O", 0.4187, 0.8869, 0.976], ["Al", 0.7244, 0.0484, 0.8879], ["Tm", 0.3527, 0.8846, 0.6311], ["O", 0.6274, 0.4007, 0.8371], ["O", 0.5772, 0.0795, 0.8721], ["Al", 0.4398, 0.0619, 0.7086], ["O", 0.6826, 0.8542, 0.7918], ["Al", 0.9723, 0.9654, 0.8451], ["O", 0.1212, 0.6902, 0.9817], ["N", 0.2582, 0.4792, 0.5571], ["O", 0.5544, 0.6273, 0.6505], ["O", 0.3629, 0.999, 0.5761], ["O", 0.4535, 0.215, 0.7183], ["Tm", 0.2191, 0.5623, 0.7851], ["O", 0.7562, 0.9397, 0.6497], ["O", 0.3141, 0.0012, 0.7264], ["O", 0.0721, 0.6731, 0.5734], ["O", 0.2326, 0.0638, 0.6448], ["N", 0.1985, 0.815, 0.5164], ["O", 0.1511, 0.7031, 0.8873], ["N", 0.8383, 0.6828, 0.523], ["Al", 0.4187, 0.4593, 0.9168], ["Tm", 0.9656, 0.4575, 0.7948], ["O", 0.0218, 0.5496, 0.916], ["Tm", 0.7595, 0.7696, 0.9367], ["Tm", 0.7092, 0.5319, 0.5323], ["O", 0.0825, 0.486, 0.7464], ["Al", 0.0388, 0.7642, 0.7683], ["Al", 0.1664, 0.5565, 0.8976], ["N", 0.1039, 0.5838, 0.481], ["O", 0.4566, 0.8067, 0.7648], ["O", 0.0124, 0.1128, 0.8482], ["Tm", 0.7393, 0.0412, 0.7888], ["N", 0.5104, 0.4838, 0.521], ["N", 0.5734, 0.0227, 0.7375], ["Tm", 0.5864, 0.2672, 0.8898], ["O", 0.0913, 0.918, 0.8764], ["O", 0.5617, 0.4712, 0.7136], ["Tm", 0.863, 0.2268, 0.7347], ["O", 0.2982, 0.931, 0.8089], ["O", 0.1786, 0.9501, 0.9548], ["Tm", 0.906, 0.3185, 0.5451], ["N", 0.4165, 0.3513, 0.8762], ["N", 0.0957, 0.3195, 0.531], ["N", 0.142, 0.0919, 0.4767], ["Tm", 0.4723, 0.9967, 0.9264], ["Tm", 0.9329, 0.2193, 0.9033], ["O", 0.3527, 0.6388, 0.8259], ["Tm", 0.2947, 0.2343, 0.7685], ["Al", 0.3156, 0.876, 0.7588], ["O", 0.6574, 0.103, 0.4827], ["Tm", 0.4972, 0.7459, 0.8384], ["Al", 0.9198, 0.1791, 0.6448], ["Tm", 0.142, 0.0673, 0.7023], ["O", 0.4491, 0.1685, 0.7967], ["O", 0.8658, 0.0447, 0.7445], ["O", 0.6669, 0.8872, 0.5219], ["Al", 0.1646, 0.4589, 0.5099], ["O", 0.6655, 0.6048, 0.4745], ["N", 0.8454, 0.5416, 0.6523], ["O", 0.9646, 0.0664, 0.9329], ["O", 0.9254, 0.1464, 0.5255], ["Al", 0.224, 0.3242, 0.5687], ["O", 0.8773, 0.479, 0.8613], ["Al", 0.5989, 0.5667, 0.9392], ["Al", 0.8808, 0.9354, 0.6158], ["O", 0.7608, 0.1951, 0.8883], ["Tm", 0.8983, 0.657, 0.5962], ["Tm", 0.6458, 0.0891, 0.6499], ["O", 0.9301, 0.8051, 0.6393], ["O", 0.3494, 0.4867, 0.6437], ["N", 0.5931, 0.1356, 0.5895], ["Tm", 0.6683, 0.4876, 0.6572], ["Tm", 0.8121, 0.0097, 0.5107], ["Tm", 0.8905, 0.9008, 0.704], ["Tm", 0.4461, 0.5591, 0.5957], ["N", 0.1646, 0.8715, 0.6097], ["O", 0.3573, 0.4069, 0.7761], ["O", 0.323, 0.5801, 0.7244], ["Al", 0.9227, 0.4328, 0.6242], ["N", 0.731, 0.9675, 0.9383], ["Tm", 0.2355, 0.3269, 0.8794], ["Tm", 0.662, 0.4145, 0.77], ["Tm", 0.6469, 0.7838, 0.6423], ["N", 0.8117, 0.9742, 0.8467], ["N", 0.8908, 0.3577, 0.956], ["Tm", 0.1841, 0.8029, 0.8329], ["Al", 0.8916, 0.4792, 0.9182], ["O", 0.4619, 0.0463, 0.6565], ["Al", 0.1241, 0.0224, 0.6081], ["Al", 0.1363, 0.3129, 0.6654], ["Al", 0.585, 0.8736, 0.7504], ["O", 0.3629, 0.7774, 0.6864], ["O", 0.4399, 0.9884, 0.4976], ["N", 0.0648, 0.6511, 0.8072], ["O", 0.7392, 0.347, 0.5176], ["Al", 0.0724, 0.1847, 0.8059], ["O", 0.6634, 0.752, 0.8737], ["Tm", 0.4523, 0.4736, 0.8283], ["N", 0.2723, 0.4935, 0.9311], ["N", 0.7576, 0.5606, 0.9311], ["Tm", 0.0124, 0.7408, 0.508], ["O", 0.1683, 0.4749, 0.8505], ["O", 0.5947, 0.6994, 0.9652], ["Al", 0.7523, 0.7925, 0.5478], ["O", 0.333, 0.0857, 0.898], ["O", 0.0206, 0.8818, 0.803], ["N", 0.5593, 0.165, 0.9561], ["O", 0.8476, 0.8996, 0.5661], ["N", 0.9175, 0.7395, 0.733], ["O", 0.7896, 0.1895, 0.6722], ["O", 0.9651, 0.2782, 0.7886], ["O", 0.6409, 0.7721, 0.7138], ["N", 0.9773, 0.0471, 0.6274], ["Tm", 0.192, 0.5567, 0.6189], ["N", 0.6963, 0.2273, 0.7663], ["Al", 0.0812, 0.8093, 0.6521], ["O", 0.3163, 0.6969, 0.595], ["Al", 0.1967, 0.7646, 0.5702], ["O", 0.0625, 0.4388, 0.6473], ["Al", 0.8784, 0.9763, 0.9609], ["N", 0.9169, 0.8312, 0.9729], ["O", 0.2097, 0.2789, 0.6194], ["Al", 0.5545, 0.1735, 0.758], ["O", 0.7154, 0.7022, 0.5897], ["Tm", 0.9695, 0.65, 0.8612], ["Tm", 0.0777, 0.8124, 0.9338], ["N", 0.8202, 0.4906, 0.7545], ["N", 0.1269, 0.6695, 0.6698], ["O", 0.4506, 0.8864, 0.8733], ["O", 0.1115, 0.2432, 0.9148], ["O", 0.5976, 0.5966, 0.7974], ["O", 0.1535, 0.0906, 0.5609], ["N", 0.922, 0.8936, 0.4785], ["Tm", 0.5369, 0.981, 0.5554], ["Tm", 0.1528, 0.0674, 0.908], ["N", 0.2009, 0.7681, 0.7559], ["O", 0.2818, 0.3926, 0.4804], ["O", 0.0217, 0.2238, 0.6833], ["O", 0.5199, 0.5732, 0.8898], ["Al", 0.7736, 0.8193, 0.8447], ["Al", 0.0762, 0.1614, 0.5216], ["Tm", 0.4858, 0.6601, 0.7145], ["Tm", 0.5747, 0.2945, 0.5573], ["Tm", 0.3664, 0.1531, 0.6096], ["Al", 0.3743, 0.409, 0.5235], ["O", 0.818, 0.6842, 0.8223], ["O", 0.0665, 0.9082, 0.6949], ["O", 0.9043, 0.2906, 0.6096], ["O", 0.8933, 0.4853, 0.5726], ["Tm", 0.4051, 0.0431, 0.8408], ["N", 0.5374, 0.4252, 0.9512], ["Tm", 0.7037, 0.5615, 0.8562], ["N", 0.3807, 0.2764, 0.556], ["Tm", 0.3791, 0.4127, 0.7048], ["Tm", 0.9805, 0.5755, 0.7021], ["O", 0.8879, 0.7898, 0.888]]}, "structure_after_r2scan": {"lattice_angstrom": [[11.782, 0.0, 0.0], [0.0, 11.782, 0.0], [0.0, 0.0, 32.498]], "sites_fractional": [["Ga", 0.0223, 0.9844, 0.4496], ["In", 0.2298, 0.2263, 0.4501], ["Ga", 0.0302, 0.518, 0.4335], ["In", 0.2374, 0.7099, 0.4628], ["Ga", 0.5309, 0.0157, 0.455], ["In", 0.7261, 0.2431, 0.4553], ["Ga", 0.527, 0.522, 0.464], ["In", 0.7712, 0.7426, 0.4601], ["As", 0.1151, 0.3587, 0.4008], ["As", 0.3975, 0.1287, 0.4098], ["As", 0.1331, 0.8547, 0.4065], ["As", 0.3947, 0.6244, 0.4155], ["As", 0.6046, 0.3776, 0.4107], ["As", 0.8876, 0.1289, 0.4119], ["As", 0.6263, 0.8673, 0.413], ["As", 0.8863, 0.6317, 0.4029], ["Ga", 0.9894, 0.243, 0.3599], ["In", 0.2568, 0.0002, 0.3645], ["Ga", 0.0062, 0.7554, 0.36], ["In", 0.2583, 0.5036, 0.3645], ["Ga", 0.5005, 0.2517, 0.3621], ["In", 0.7514, 0.0006, 0.3654], ["Ga", 0.5028, 0.7542, 0.3653], ["In", 0.7459, 0.4948, 0.3636], ["As", 0.1151, 0.125, 0.3172], ["As", 0.385, 0.375, 0.3172], ["As", 0.1151, 0.625, 0.3172], ["As", 0.385, 0.875, 0.3172], ["As", 0.6151, 0.125, 0.3172], ["As", 0.885, 0.375, 0.3172], ["As", 0.6151, 0.625, 0.3172], ["As", 0.885, 0.875, 0.3172], ["Ga", 0.0, 0.0, 0.2719], ["In", 0.25, 0.25, 0.2719], ["Ga", 0.0, 0.5, 0.2719], ["In", 0.25, 0.75, 0.2719], ["Ga", 0.5, 0.0, 0.2719], ["In", 0.75, 0.25, 0.2719], ["Ga", 0.5, 0.5, 0.2719], ["In", 0.75, 0.75, 0.2719], ["As", 0.1151, 0.375, 0.2266], ["As", 0.385, 0.125, 0.2266], ["As", 0.1151, 0.875, 0.2266], ["As", 0.385, 0.625, 0.2266], ["As", 0.6151, 0.375, 0.2266], ["As", 0.885, 0.125, 0.2266], ["As", 0.6151, 0.875, 0.2266], ["As", 0.885, 0.625, 0.2266], ["Ga", 0.0, 0.25, 0.1813], ["In", 0.25, 0.0, 0.1813], ["Ga", 0.0, 0.75, 0.1813], ["In", 0.25, 0.5, 0.1813], ["Ga", 0.5, 0.25, 0.1813], ["In", 0.75, 0.0, 0.1813], ["Ga", 0.5, 0.75, 0.1813], ["In", 0.75, 0.5, 0.1813], ["As", 0.1151, 0.125, 0.136], ["As", 0.385, 0.375, 0.136], ["As", 0.1151, 0.625, 0.136], ["As", 0.385, 0.875, 0.136], ["As", 0.6151, 0.125, 0.136], ["As", 0.885, 0.375, 0.136], ["As", 0.6151, 0.625, 0.136], ["As", 0.885, 0.875, 0.136], ["Ga", 0.9955, 0.0072, 0.0912], ["In", 0.2486, 0.2484, 0.0876], ["Ga", 0.0004, 0.4981, 0.0907], ["In", 0.2559, 0.7434, 0.092], ["Ga", 0.49, 0.009, 0.0905], ["In", 0.7548, 0.2437, 0.0892], ["Ga", 0.4982, 0.5041, 0.0893], ["In", 0.747, 0.7541, 0.0899], ["As", 0.1165, 0.387, 0.0401], ["As", 0.3875, 0.134, 0.0412], ["As", 0.1124, 0.875, 0.0546], ["As", 0.3838, 0.6248, 0.041], ["As", 0.6246, 0.3801, 0.0461], ["As", 0.8778, 0.1213, 0.0331], ["As", 0.6186, 0.8961, 0.0469], ["As", 0.8743, 0.6118, 0.0469], ["Ga", 0.9708, 0.2907, 0.9977], ["In", 0.27, 0.9657, 0.0093], ["Ga", 0.9939, 0.7481, 0.0137], ["In", 0.2219, 0.5385, 0.9908], ["Ga", 0.532, 0.3001, 0.9862], ["In", 0.6649, 0.0619, 0.992], ["Ga", 0.4982, 0.7727, 0.0044], ["In", 0.7711, 0.4716, 0.9937], ["O", 0.6009, 0.4272, 0.598], ["O", 0.2011, 0.2035, 0.8282], ["O", 0.2298, 0.2786, 0.7036], ["Tm", 0.2618, 0.9777, 0.5181], ["O", 0.5195, 0.8471, 0.6066], ["Al", 0.2306, 0.6912, 0.7072], ["O", 0.1194, 0.1201, 0.7617], ["Tm", 0.7541, 0.6631, 0.7613], ["O", 0.4123, 0.8848, 0.9787], ["Al", 0.7118, 0.0439, 0.8876], ["Tm", 0.3445, 0.8713, 0.6311], ["O", 0.6212, 0.3927, 0.8374], ["O", 0.5629, 0.0751, 0.8743], ["Al", 0.4312, 0.0495, 0.7085], ["O", 0.6793, 0.8458, 0.7901], ["Al", 0.9549, 0.9399, 0.8523], ["O", 0.1205, 0.6847, 0.9848], ["N", 0.2547, 0.4692, 0.5568], ["O", 0.5458, 0.6147, 0.6518], ["O", 0.3571, 0.9874, 0.5759], ["O", 0.4473, 0.2039, 0.7164], ["Tm", 0.2093, 0.549, 0.7851], ["O", 0.7473, 0.9293, 0.6501], ["O", 0.305, 0.9944, 0.7281], ["O", 0.0663, 0.6593, 0.5731], ["O", 0.224, 0.0513, 0.6445], ["N", 0.195, 0.8024, 0.5168], ["O", 0.1489, 0.6925, 0.886], ["N", 0.8326, 0.6755, 0.5232], ["Al", 0.4122, 0.4584, 0.9164], ["Tm", 0.9598, 0.4455, 0.7965], ["O", 0.0141, 0.5499, 0.916], ["Tm", 0.7522, 0.7698, 0.9348], ["Tm", 0.7025, 0.5219, 0.5329], ["O", 0.0749, 0.4643, 0.7462], ["Al", 0.0283, 0.7493, 0.7699], ["Al", 0.1576, 0.5454, 0.8963], ["N", 0.1015, 0.5727, 0.4802], ["O", 0.4496, 0.7975, 0.7654], ["O", 0.0025, 0.0924, 0.8514], ["Tm", 0.7339, 0.0339, 0.7865], ["N", 0.5066, 0.4743, 0.5204], ["N", 0.5674, 0.0124, 0.7362], ["Tm", 0.5778, 0.2619, 0.89], ["O", 0.0911, 0.9081, 0.8787], ["O", 0.5502, 0.4592, 0.7148], ["Tm", 0.8653, 0.2188, 0.7352], ["O", 0.2944, 0.9206, 0.8092], ["O", 0.1794, 0.9464, 0.9556], ["Tm", 0.903, 0.309, 0.544], ["N", 0.4122, 0.3495, 0.8766], ["N", 0.0936, 0.3091, 0.5301], ["N", 0.138, 0.0834, 0.4764], ["Tm", 0.4581, 0.9979, 0.9287], ["Tm", 0.9234, 0.2156, 0.9008], ["O", 0.3445, 0.6268, 0.8261], ["Tm", 0.2829, 0.218, 0.7683], ["Al", 0.3086, 0.8648, 0.759], ["O", 0.6506, 0.0979, 0.4833], ["Tm", 0.4834, 0.7373, 0.8434], ["Al", 0.9115, 0.1679, 0.6444], ["Tm", 0.1332, 0.0558, 0.7023], ["O", 0.4429, 0.157, 0.7952], ["O", 0.8643, 0.0369, 0.7431], ["O", 0.659, 0.8737, 0.5199], ["Al", 0.1621, 0.4486, 0.5094], ["O", 0.6616, 0.5968, 0.4745], ["N", 0.836, 0.5282, 0.6525], ["O", 0.9566, 0.0666, 0.9341], ["O", 0.9217, 0.1356, 0.5249], ["Al", 0.2208, 0.3141, 0.5682], ["O", 0.8691, 0.4732, 0.8623], ["Al", 0.5921, 0.5679, 0.9398], ["Al", 0.8709, 0.9251, 0.616], ["O", 0.7499, 0.1897, 0.8891], ["Tm", 0.8912, 0.6457, 0.5962], ["Tm", 0.6383, 0.0784, 0.6529], ["O", 0.9216, 0.7942, 0.6386], ["O", 0.3425, 0.4736, 0.644], ["N", 0.5817, 0.1252, 0.5917], ["Tm", 0.658, 0.4728, 0.658], ["Tm", 0.8061, 0.0005, 0.51], ["Tm", 0.8835, 0.8892, 0.7037], ["Tm", 0.4383, 0.5479, 0.5964], ["N", 0.1549, 0.8593, 0.6092], ["O", 0.3434, 0.3919, 0.7759], ["O", 0.3125, 0.5693, 0.7247], ["Al", 0.9134, 0.4202, 0.6243], ["N", 0.7256, 0.9654, 0.9387], ["Tm", 0.2322, 0.3117, 0.88], ["Tm", 0.6567, 0.4032, 0.77], ["Tm", 0.6381, 0.7708, 0.6423], ["N", 0.7943, 0.9724, 0.8463], ["N", 0.8831, 0.3563, 0.9559], ["Tm", 0.1779, 0.7978, 0.8331], ["Al", 0.8852, 0.478, 0.9183], ["O", 0.452, 0.0287, 0.6567], ["Al", 0.1154, 0.0104, 0.608], ["Al", 0.1283, 0.3002, 0.6647], ["Al", 0.5773, 0.8632, 0.7502], ["O", 0.3533, 0.769, 0.6883], ["O", 0.4351, 0.9792, 0.4973], ["N", 0.0502, 0.6292, 0.8057], ["O", 0.7355, 0.3376, 0.5161], ["Al", 0.0631, 0.1627, 0.8087], ["O", 0.6552, 0.75, 0.8737], ["Tm", 0.4444, 0.4649, 0.8265], ["N", 0.2652, 0.4882, 0.9307], ["N", 0.7508, 0.5601, 0.9307], ["Tm", 0.0078, 0.7291, 0.5075], ["O", 0.1597, 0.4578, 0.8505], ["O", 0.5901, 0.7016, 0.965], ["Al", 0.7436, 0.7824, 0.5478], ["O", 0.3223, 0.0914, 0.8997], ["O", 0.0066, 0.8592, 0.8082], ["N", 0.5537, 0.1663, 0.957], ["O", 0.8315, 0.8944, 0.5666], ["N", 0.9098, 0.7279, 0.7332], ["O", 0.7829, 0.1819, 0.6725], ["O", 0.9579, 0.2625, 0.7937], ["O", 0.6323, 0.7608, 0.7138], ["N", 0.9688, 0.0357, 0.6272], ["Tm", 0.1844, 0.544, 0.6193], ["N", 0.691, 0.2169, 0.7643], ["Al", 0.0729, 0.7973, 0.652], ["O", 0.3084, 0.6861, 0.5964], ["Al", 0.1898, 0.7521, 0.5704], ["O", 0.0533, 0.4265, 0.6476], ["Al", 0.8741, 0.9704, 0.96], ["N", 0.9161, 0.8256, 0.9706], ["O", 0.2028, 0.2693, 0.6188], ["Al", 0.5479, 0.164, 0.7565], ["O", 0.7065, 0.6894, 0.5889], ["Tm", 0.9602, 0.6505, 0.8603], ["Tm", 0.0855, 0.8022, 0.9354], ["N", 0.8155, 0.4788, 0.754], ["N", 0.1183, 0.6579, 0.6703], ["O", 0.4354, 0.8829, 0.8761], ["O", 0.1002, 0.241, 0.916], ["O", 0.589, 0.5861, 0.7961], ["O", 0.1471, 0.0784, 0.5608], ["N", 0.919, 0.8856, 0.4785], ["Tm", 0.5309, 0.969, 0.5558], ["Tm", 0.1411, 0.0633, 0.9087], ["N", 0.1911, 0.7576, 0.7575], ["O", 0.28, 0.383, 0.48], ["O", 0.0137, 0.212, 0.6828], ["O", 0.5128, 0.5737, 0.8899], ["Al", 0.7588, 0.817, 0.8418], ["Al", 0.0722, 0.151, 0.5216], ["Tm", 0.4771, 0.648, 0.717], ["Tm", 0.5695, 0.2816, 0.5569], ["Tm", 0.3594, 0.1411, 0.6101], ["Al", 0.3708, 0.3997, 0.5234], ["O", 0.8052, 0.6774, 0.8231], ["O", 0.0596, 0.8962, 0.6942], ["O", 0.8989, 0.2786, 0.6087], ["O", 0.8843, 0.4739, 0.5726], ["Tm", 0.3928, 0.0404, 0.8422], ["N", 0.5284, 0.4294, 0.9526], ["Tm", 0.6954, 0.5535, 0.8564], ["N", 0.3769, 0.2675, 0.5561], ["Tm", 0.369, 0.3993, 0.7055], ["Tm", 0.9709, 0.5596, 0.7035], ["O", 0.8843, 0.8051, 0.8832]]}, "definitions": "The barrier for holes is the channel's valence edge less the insulator's, and that for electrons is the insulator's conduction edge less the channel's. By our own rule, the glass's valence edge passes over one filled level for every 20 anions, which in oxides usually puts it 0.2 to 0.7 eV under the highest, and with nitrogen can put it further. Its conduction edge passes over up to as many empty levels that are spread over fewer than ten atoms.", "run_times": ["r²SCAN and HSE06 on the channel's crystal in our DFT code (8 atoms): 279 s on 16 vCPUs (AMD EPYC).", "melt, quench and vibrations of the glass with PET-MAD, 6 runs (115 atoms): 2,224 to 2,923 s each on 4 vCPUs (AMD EPYC).", "r²SCAN relaxation of the glass in our DFT code, 6 runs (115 atoms): 216 to 487 s each on 16 vCPUs (AMD EPYC, Intel Xeon).", "levels of the glass in our DFT code, once with HSE06 and twice with dielectric-dependent PBE0, 6 runs (115 atoms): 228 to 716 s each on 16 vCPUs (AMD EPYC, Intel Xeon).", "melt and quench of the insulator on the channel with PET-MAD, 10 runs (253 atoms): 546 to 1,630 s each on 16 vCPUs (AMD EPYC, Intel Xeon).", "r²SCAN relaxation of the stack in our DFT code, 10 runs (253 atoms): 312 to 1,015 s each on 16 vCPUs (Intel Xeon)."]}